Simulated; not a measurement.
{"property": "capture of carriers at a defect's level", "host": "zinc-blende GaAs", "formula": "GaAs", "space_group": "F-43m", "defect": "As on a site of Ga next to an interstitial H", "symbol": "As_Ga–H_i", "level": "(+1/0)", "method": "Every value is calculated by DFT, and not measured, in our plane-wave PAW DFT code. Each is under its method's name: the screened hybrid HSE06; DD-r²SCAN, which is r²SCAN with a share of 1/ε∞ = 0.086 of unscreened exact exchange; the middle-range hybrid HISS; or plain r²SCAN, whose gap is too narrow. The cell has 216 sites, on r²SCAN's lattice, with one mean-value k-point and smooth cutoffs centred on 480 eV (HSE06 and HISS) and 510 eV (DD-r²SCAN and r²SCAN). The defect's runs and the band edges take large frozen cores for As. Each charge's start came from a search of many sites, shapes and spins in r²SCAN and HSE06, on an earlier build. HSE06 relaxed those starts. To find two states that a downhill path joins, one charge's structure is then given the other charge and relaxed. Each method relaxed both states at those spins, and followed each along the line through the minima, with closed shells kept unpolarised. Lower electronic states were searched for at both minima's structures, and not at the other points. The points take a looser SCF tolerance than the default, which moved a test's energy by under 0.2 meV. Where the carrier leaves its orbital on the defect, the difference of the two curves is extended as a straight line. Levels have Kumagai and Oba's correction (Phys. Rev. B 89, 195205), and count from that method's own band edges. The ions beyond the cell are added, as a second vibration that a point charge displaces, to the relaxation energies, Huang–Rhys factors, light, barriers and cross-sections. Cross-sections follow Alkauskas, Yan and Van de Walle (Phys. Rev. B 90, 075202), on each method's anharmonic curves. All take HSE06's electron–phonon coupling with the bands within 26 meV of the edge, uncorrected for the cell's charge, and a point charge's Sommerfeld factor at HSE06's harmonic mean mass. That analysis is by our own code. There is no spin–orbit coupling, dispersion term, vibrational entropy or narrowing of the gap by vibrations.", "lab_check": {"result": "This kind missed most of the marks that were set before it was compared with measurements. Only its levels passed. The figures are HSE06's, mostly for Si, Ge and GaN, and no gate oxide or silicon nitride was checked.", "levels": "Passed in HSE06 and DD-r²SCAN, and missed in the other two. 55 of 57 were found, and missed by 0.13 eV on average (10% of the gap), and by up to 0.67. DD-r²SCAN's missed by 0.13, HISS's by 0.18 and r²SCAN's by 0.28. Differences within a host missed by 0.14 eV, which is 90% of their mean size, though those over 0.2 eV had the right sign in 93% of pairs. The only three in oxides (Ga₂O₃ and ZnO) were all about 0.4 eV too shallow (34 to 71% of their depth). HSE06's gaps of GaN and AlN are 8% too narrow, and the other hybrids' 5 to 16% too wide. Oxides' gaps may be further off.", "relaxation_energies": "Missed. 20 were too large by 0.17 eV on average (53% of the measured mean), as an offset and not a factor, and the other hybrids' were larger still. In GaN about 0.07 eV of that comes from how the measured ones are defined. Changes within a host were good to 28%, and those over 0.1 eV had the right sign in 96% of pairs. Ten phonon energies were 37% too low, largely as they leave out the ions beyond the cell.", "light": "Missed. All 16 energies were too low, by 0.45 eV on average (17%; DD-r²SCAN's missed by 12% and HISS's by 11%) and by up to 1.3 in ZnO, though changes over 0.2 eV within a host all had the right sign. Ten widths in GaN were within 11% on average, but their order was unreliable.", "cross_sections": "Missed badly. 30 of 44 got a value. The 16 that release under three times their relaxation energy were off by a median factor of 10, and by up to 10⁵. The other 14 were off by a median factor of about 6,000, and by up to 10¹⁰ or more, nearly all too low, as were all 7 at attractive centres.", "barriers": "Missed. The cross-sections' own had a value for only 11, which missed by 0.02 eV on average, or as much as their size. Of the 16 classical barriers on the curves, 8 were under 0.1 eV, and the rest were 0.12 to 2.3 eV. So a high barrier or a small cross-section here doesn't show that the real capture is slow."}, "known_error": "A random sample, of 69 levels of 25 defects, was repeated in HSE06 in a cell about twice as large, at one k-point. In gaps over 2 eV the levels moved by 0.3% of the gap on average, the relaxation energies by 1.5% of their mean and the barriers by 5% of theirs. In narrower gaps those were 1.3%, 7% and 27%, the last mostly in a few cases. Cross-sections typically moved under twofold, but at worst by over 10⁵ (in Ge). By the later, fuller set of those repeats, about one in nine distances between the minima, and one in seven Huang–Rhys factors, moved by 10% or more. Searching 26 crossings in all coordinates changed their barriers by about 20% of their mean, and lowered 5 by over 0.1 eV. In a small cell, VASP's HSE06 repeated 172 sums of the two relaxation energies to 0.3% of their mean in the wider gaps, and to 0.5% in the narrower. In one more it ended in another electronic state, and was 55% higher. A barrier that rests on an extended curve is rough. Searching 61 defects again, with three times the random moves, found a lower state at 7 of their 183 stable charges (4%).", "definitions": "Q is the mass-weighted distance along the straight line from the higher charge's minimum (x = 0) to the lower's (x = 1). A charge's relaxation energy is its energy at the other's structure above its own minimum. Its phonon energy is from the cell's curvature along Q about that minimum, and its Huang–Rhys factor counts the phonons in its relaxation. A barrier on the curves is the least classical energy at which the two states meet, with the carrier at its band's edge. Tunnelling or a crossing off the line can make a real activation energy far lower, and a repulsive centre's field adds to it. Marcus's is (released − λ)²/4λ, for the mean relaxation energy λ, where the two are within twofold. A capture is inverted if it releases more than the final charge's relaxation energy. Light's energies are vertical ones, between the level and that band's edge. They're given where they lie in the gap and both charges keep the carrier on the defect, and don't show that it glows. A width is at half height, for a Gaussian. It takes one vibration along the line for all those in the cell, and so is narrower than they would give wherever soft and stiff ones both take part. A cross-section is for direct capture by many phonons alone, into one final structure, and is the coefficient over √(3kT/m), with the density-of-states mass. It leaves out capture through excited or hydrogen-like states, other vibrations, Auger capture and light, so a real one can be far larger. The carrier is taken to be in its band, though many oxides trap holes by themselves. A host's atom between the sites, with an empty site beside it, has sometimes just swung aside by about 1 Å, with its bonds whole. A small v is a vacancy.", "notes_with_values_in_HSE06_unless_they_name_another_method": ["Some of these results are doubtful; see the notes after them."], "band_gap_eV": {"HSE06": 1.35, "DD-r²SCAN": 1.35, "HISS": 1.72, "r²SCAN": 0.96}, "level_above_valence_band_eV": {"HSE06": 0.65, "DD-r²SCAN": 0.59, "HISS": 0.81, "r²SCAN": 0.4}, "distance_between_the_minima_u½Å": {"HSE06": 1.52, "DD-r²SCAN": 1.49, "HISS": 1.62, "r²SCAN": 1.41}, "longest_move_of_an_atom_Å": {"HSE06": 0.06, "DD-r²SCAN": 0.06, "HISS": 0.07, "r²SCAN": 0.06}, "part_of_each_relaxation_energy_from_ions_beyond_the_cell_eV": 0.01, "states": [{"charge": 1, "net_spin_μB": 0, "structure_in_HSE06": "One As lies 0.64 Å from a 4-fold site of Ga, with 1 H at 1.55 Å and 4 As at 2.46 to 2.91 Å. One H lies between the sites, with 1 As at 1.55 Å. Those two atoms are 1.55 Å apart.", "relaxation_energy_eV": {"HSE06": 0.12, "DD-r²SCAN": 0.12, "HISS": 0.14, "r²SCAN": 0.11}, "phonon_energy_meV": {"HSE06": 20, "DD-r²SCAN": 20, "HISS": 21, "r²SCAN": 20}, "Huang_Rhys_factor": {"HSE06": 5.8, "DD-r²SCAN": 5.6, "HISS": 6.7, "r²SCAN": 5.0}}, {"charge": 0, "net_spin_μB": 1, "structure_in_HSE06": "One As lies 0.63 Å from a 4-fold site of Ga, with 1 H at 1.56 Å and 4 As at 2.52 to 2.95 Å. One H lies between the sites, with 1 As at 1.56 Å. Those two atoms are 1.56 Å apart.", "relaxation_energy_eV": {"HSE06": 0.13, "DD-r²SCAN": 0.13, "HISS": 0.15, "r²SCAN": 0.11}, "phonon_energy_meV": {"HSE06": 20, "DD-r²SCAN": 20, "HISS": 21, "r²SCAN": 20}, "Huang_Rhys_factor": {"HSE06": 6.1, "DD-r²SCAN": 5.9, "HISS": 7.0, "r²SCAN": 5.2}}], "electron_capture": {"reaction": "As_Ga–H_i(+1) + e⁻ → As_Ga–H_i(0)", "centre": "attractive", "energy_released_eV": {"HSE06": 0.7, "DD-r²SCAN": 0.76, "HISS": 0.91, "r²SCAN": 0.56}, "barrier_rests_on_an_extended_curve_in": "DD-r²SCAN and HISS", "barrier_on_the_curves_eV": {"HSE06": 0.58, "DD-r²SCAN": 0.73, "HISS": 0.88, "r²SCAN": 0.41}, "Marcus's_barrier_eV": {"HSE06": 0.64, "DD-r²SCAN": 0.82, "HISS": 0.99, "r²SCAN": 0.46}, "emitted_light_eV": {"HSE06": 0.57, "DD-r²SCAN": 0.63, "HISS": 0.76, "r²SCAN": 0.44}, "its_width_at_0_K_eV": {"HSE06": 0.13, "DD-r²SCAN": 0.13, "HISS": 0.14, "r²SCAN": 0.12}, "absorbed_light_that_frees_the_carrier_eV": {"HSE06": 0.82, "DD-r²SCAN": 0.88, "HISS": 1.06, "r²SCAN": 0.66}, "doubts_on_the_cross_section": "In HSE06 the capture releases over three times its relaxation energy, where one vibration gives far too little, and other routes usually take over. An attractive centre often captures much faster through its hydrogen-like states.", "direct_multiphonon_cross_section_at_300_K_cm²": {"HSE06": 2.3e-20, "DD-r²SCAN": 8.1e-22, "HISS": 2.1e-23, "r²SCAN": 1.4e-18}, "its_range_among_the_hybrids_in_decades": 3.0, "in_HSE06": {"coupling_eV_per_u½Å": 0.031, "coupling_taken_at": "As_Ga–H_i(0)", "Sommerfeld_factor_at_300_K": 3.2, "coefficient_at_300_K_cm³_per_s": 1.1e-12, "cross_section_cm²": {"150 K": 1.5e-22, "450 K": 5.9e-19}, "its_activation_energy_near_300_K_eV": 0.21}}, "hole_capture": {"reaction": "As_Ga–H_i(0) + h⁺ → As_Ga–H_i(+1)", "centre": "neutral", "energy_released_eV": {"HSE06": 0.65, "DD-r²SCAN": 0.59, "HISS": 0.81, "r²SCAN": 0.4}, "barrier_on_the_curves_eV": {"HSE06": 0.73, "DD-r²SCAN": 0.6, "HISS": 1.07, "r²SCAN": 0.25}, "Marcus's_barrier_eV": {"HSE06": 0.54, "DD-r²SCAN": 0.45, "HISS": 0.73, "r²SCAN": 0.2}, "emitted_light_eV": {"HSE06": 0.53, "DD-r²SCAN": 0.47, "HISS": 0.66, "r²SCAN": 0.3}, "its_width_at_0_K_eV": {"HSE06": 0.12, "DD-r²SCAN": 0.12, "HISS": 0.13, "r²SCAN": 0.11}, "absorbed_light_that_frees_the_carrier_eV": {"HSE06": 0.78, "DD-r²SCAN": 0.72, "HISS": 0.96, "r²SCAN": 0.51}, "doubts_on_the_cross_section": "In HSE06 the capture releases over three times its relaxation energy, where one vibration gives far too little, and other routes usually take over. The coupling along the line is very weak, as it is where symmetry forbids it, so other vibrations, or a band just past the edge, may carry the capture.", "direct_multiphonon_cross_section_at_300_K_cm²": {"HSE06": "under 1e-24", "DD-r²SCAN": 1.3e-23, "HISS": "under 1e-24", "r²SCAN": 2.7e-20}, "in_HSE06": {"coupling_eV_per_u½Å": 0.0005, "coupling_taken_at": "As_Ga–H_i(+1)", "Sommerfeld_factor_at_300_K": 1.0}}, "agreement_between_methods": {"the_level_lies": {"in the gap's lower half": "HSE06, DD-r²SCAN, HISS and r²SCAN"}, "the_lower_barrier_on_the_curves_is": {"the electron's": "HSE06 and HISS", "the hole's": "DD-r²SCAN and r²SCAN"}, "the_electron's_capture_is": {"inverted": "HSE06, DD-r²SCAN, HISS and r²SCAN"}, "the_hole's_capture_is": {"inverted": "HSE06, DD-r²SCAN, HISS and r²SCAN"}, "range_of_λ_among_the_hybrids_as_percent_of_its_mean": 20}, "atoms_in_HSE06": {"orbital_that_takes_the_carrier": "By Löwdin's projections at x = 0.5 and one k-point, which can make like atoms differ, it has 17% on As1 (mostly s), 15% on As2 (mostly p), 15% on As4 (mostly p), 15% on As3 (mostly p) and 7% on As5 (mostly p), and 8% on the half of the atoms that is furthest from the defect.", "bonds_and_near_distances_that_change_most_Å_from_+1_to_0": ["As2–As1 2.461 → 2.521", "As3–As1 2.461 → 2.520", "As4–As1 2.461 → 2.520", "Ga6–As2 2.492 → 2.456", "Ga5–As2 2.493 → 2.456", "Ga4–As4 2.493 → 2.456"], "columns": "atom | place at x = 0, in Å from the defect's middle | move to x = 1, in Å | moments at x = 0 and 1, in μB | Bader charges likewise", "nearest_atoms": ["H1 | 0.45 -0.45 0.45 | 0.00 0.00 0.00 | 0.00 0.00 | -0.32 -0.33", "As1 | -0.45 0.45 -0.45 | -0.01 0.01 -0.01 | 0.00 0.11 | 0.36 0.43", "As2 | -2.32 -0.68 0.68 | -0.04 -0.04 0.04 | 0.00 0.16 | -0.52 -0.62", "As3 | 0.68 -0.68 -2.32 | 0.04 -0.03 -0.04 | 0.00 0.16 | -0.52 -0.62", "As4 | 0.68 2.32 0.68 | 0.03 0.04 0.03 | 0.00 0.16 | -0.52 -0.62", "Ga1 | -0.81 -2.07 2.07 | -0.02 0.00 0.00 | 0.00 0.01 | 0.82 0.82", "Ga2 | 2.07 0.81 2.07 | 0.00 0.02 0.00 | 0.00 0.01 | 0.82 0.82", "Ga3 | 2.07 -2.07 -0.81 | 0.00 0.00 -0.02 | 0.00 0.01 | 0.82 0.82", "As5 | -2.13 2.13 -2.13 | -0.03 0.03 -0.03 | 0.00 0.06 | -0.71 -0.73", "As6 | 0.60 -0.60 3.44 | 0.00 0.00 -0.01 | 0.00 0.00 | -0.80 -0.81", "As7 | 0.60 -3.44 0.60 | 0.00 0.01 0.00 | 0.00 0.00 | -0.80 -0.81", "As8 | 3.44 -0.60 0.60 | -0.01 0.00 0.00 | 0.00 0.00 | -0.80 -0.81", "Ga4 | 2.04 3.70 -0.89 | 0.00 0.00 0.03 | 0.00 0.01 | 0.81 0.81", "Ga5 | -3.70 0.89 2.04 | 0.00 -0.03 0.00 | 0.00 0.01 | 0.81 0.81", "Ga6 | -3.70 -2.04 -0.89 | 0.00 0.00 0.03 | 0.00 0.01 | 0.81 0.81"]}, "curves_in_HSE06": {"columns": "x | Q in u½Å | the cell's energy in eV above its own minimum, of As_Ga–H_i(+1) | of As_Ga–H_i(0). Brackets mark a point that the curve leaves out, as one charge's electrons are changing their state there or before it, and a dash one that wasn't obtained.", "points": ["-4.59 | -6.97 | 2.621 | –", "-3.44 | -5.22 | 1.415 | (2.303)", "-2.30 | -3.49 | 0.612 | 1.276", "-1.13 | -1.72 | 0.144 | 0.530", "0.00 | 0.00 | 0.000 | 0.115", "0.25 | 0.38 | 0.007 | 0.065", "0.50 | 0.76 | 0.027 | 0.029", "0.75 | 1.14 | 0.061 | 0.007", "1.00 | 1.52 | 0.108 | 0.000", "2.10 | 3.19 | 0.470 | 0.138", "3.30 | 5.01 | 1.143 | 0.596", "4.54 | 6.89 | 2.132 | 1.397", "5.85 | 8.88 | (3.491) | 2.597"]}, "host_crystal": {"primitive_cell_Å": ["2.8340 -2.8341 0.0000", "-2.8340 0.0000 -2.8340", "2.8340 2.8341 0.0000"], "supercell_matrix": [[3, 6, 3], [3, 0, 3], [3, 0, -3]], "nearest_image_Å": 17, "means_over_directions_in_r²SCAN": {"optical_permittivity": 11.67, "static_permittivity": 13.6, "mean_longitudinal_optical_phonon_meV": 36}, "masses_of_one_band_and_valley_in_HSE06": {"electron": {"density_of_states": 0.061, "harmonic_mean": 0.061}, "hole": {"density_of_states": 0.58, "harmonic_mean": 0.13}}}, "notes_on_the_results": {"notes_with_values_in_HSE06_unless_they_name_another_method": ["This As_Ga–H_i(+1) lies 0.46 eV above the lowest that was found at that charge, and so is metastable. The level between the two charges' lowest states is at 1.11 eV from the valence band's edge.", "As_Ga–H_i(0) is never the lowest charge (a negative U), by at least 0.01 eV: +1 and -1 are equal at 1.10 eV from the valence band's edge.", "In this host bonds that should be equal can come out slightly unequal. "]}, "run_times": ["HSE06 relaxation and search for lower electronic states in our DFT code, 4 runs (217 atoms): 41 to 66 s each on one H100.", "HSE06 in our DFT code: both charges' relaxations, the points of both curves, and the searches for lower electronic states (217 atoms): 423 s on one H100.", "HSE06 relaxation of the perfect supercell, and band edges in the primitive cell, in our DFT code (216 atoms): 14 s on one H200.", "HSE06 electron–phonon couplings with the band edges in our DFT code (217 atoms): 481 s on one H100.", "DD-r²SCAN in our DFT code: both charges' relaxations, the points of both curves, and the searches for lower electronic states (217 atoms): 523 s on one H100.", "DD-r²SCAN relaxation of the perfect supercell, and band edges in the primitive cell, in our DFT code (216 atoms): 17 s on one H100.", "HISS in our DFT code: both charges' relaxations, the points of both curves, and the searches for lower electronic states (217 atoms): 490 s on one H100.", "HISS relaxation of the perfect supercell, and band edges in the primitive cell, in our DFT code (216 atoms): 37 s on one H100.", "r²SCAN in our DFT code: both charges' relaxations, the points of both curves, and the searches for lower electronic states (217 atoms): 3,184 s on 32 vCPUs (AMD EPYC 9755).", "r²SCAN relaxation of the perfect supercell, and band edges in the primitive cell, in our DFT code (216 atoms): 69 s on 32 vCPUs (AMD EPYC 9755)."]}